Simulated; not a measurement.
{"formula": "Rb2KAu3As2", "space_group": "R-3m", "property": "effective masses", "method": {"name": "r²SCAN+rVV10 without spin–orbit coupling or phonons, as the bare bands' conductivity masses, averaged over each edge's carriers at 300 K", "program": "The DFT code and BoltzTraP2 26.3.1", "known_error": "In our tests against HSE06 with spin–orbit coupling, r²SCAN's mean masses were 8% off for the electrons of 12 semiconductors and 13% off for the holes of nine, which were mostly too light."}, "notes": ["A carrier's mass is the harmonic mean over directions.", "The distance to the next band is the least at one k-point, among the states within 0.1 eV of the edge.", "Spin–orbit coupling on its heavy atoms can change the masses markedly.", "Coordinates of k are in the reciprocal axes of the conventional cell.", "The remaining notes are on the crystal's structure and ground state.", "The gap in r²SCAN+rVV10 is typically 20 to 30% too narrow, by our tests.", "With spin–orbit coupling a gap in r²SCAN+rVV10 is usually too narrow, so it needn't be nearer the real one than the gap without."], "structure": {"cell": {"a": 6.237, "c": 20.492}, "sites": [["Rb", "6c", 0, 0, 0.4149], ["K", "3a", 0, 0, 0], ["Au", "9d", 0.5, 0, 0.5], ["As", "6c", 0, 0, 0.2516]], "relaxed_in": "r²SCAN+rVV10", "starting_structure": "a calculated one, made by putting other elements into a structure from the Materials Project or the Crystallography Open Database and relaxing it with the learned potential PET-OMat"}, "values": {"electron_mass_mₑ": 0.36, "electron_masses_by_direction_mₑ": {"in the ab plane": 0.25, "along c": 2.0}, "electron_density_of_states_mass_mₑ": 0.49, "effective_density_of_conduction_states_at_300_K_per_cm3": 8.6e+18, "conduction_bottom_at": "zone-boundary point k = (0, 0, 1.5)", "distance_to_the_next_conduction_band_eV": 0.67, "hole_mass_mₑ": 0.8, "hole_masses_by_direction_mₑ": {"in the ab plane": 1.1, "along c": 0.5}, "hole_density_of_states_mass_mₑ": 3.1, "effective_density_of_valence_states_at_300_K_per_cm3": 1.4e+20, "valence_top_at": "zone-boundary point k = (0, 0.5, 1)", "distance_to_the_next_valence_band_eV": 0.13}, "ground_state": {"method": "r²SCAN+rVV10", "program": "dft", "energy_above_hull_meV_per_atom": 27, "magnetic_order": "none"}, "run_times": {"this_property": ["r²SCAN+rVV10 single point with band energies, 2 runs (8 atoms, 50 k-points): 12 s (bands at 1 k-point) and 23 s (bands at 32 k-points) on 4 vCPUs (Intel Xeon).", "r²SCAN+rVV10 single point with band energies, 5 runs (8 atoms, 50 k-points): from 8 s (bands at 258 k-points) to 36 s (bands at 218 k-points) on 16 vCPUs, summing to 91 s.", "BoltzTraP2, band interpolation and Boltzmann transport (8 atoms, 3 bands, 672 irreducible k-points): 24 s on 4 vCPUs (AMD EPYC).", "Together these used 28 vCPU-minutes."]}}